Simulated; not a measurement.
{"property": "hyperfine couplings of a paramagnetic defect, as ESR and ENDOR would see them", "host": "quartz-type GeO₂", "formula": "GeO2", "defect": "a vacancy of O", "symbol": "v_O", "charge": 1, "spin_S": "1/2", "method": "Every coupling is calculated by DFT, and not measured, in the plane-wave PAW program VASP 6.6.1 (a patched build), with the tensors as in Szász, Hornos, Marsman and Gali (Phys. Rev. B 88, 075202). Each is under its method's name: the screened hybrid HSE06; DD-PBE0, an unscreened hybrid with a share of 1/ε∞ = 0.339 of exact exchange (with ε∞ from r²SCAN in our DFT code); the meta-GGA r²SCAN; or the GGA PBEsol. With less exact exchange a trapped carrier tends to spread further. The cell has 126 sites, on r²SCAN's lattice from our DFT code, with the Γ point alone, a cutoff of 400 eV and the PAW files Ge_d_GW and O. The starting structure and the spin came from an earlier search over sites, shapes and spins, in r²SCAN and HSE06 in our DFT code. HSE06 relaxed it at that spin, aiming at forces under 0.05 eV/Å. Each method was then made self-consistent at that one structure and spin, from HSE06's orbitals. The contact term includes VASP's perturbative term for the core's polarisation at O, which VASP finds with a GGA's potential in every method. It leaves out the frozen core's polarisation at Ge. The calculation is scalar-relativistic, with no spin–orbit coupling, and so has no g shift and no orbital term. It has no vibrations either. Nuclear spins, moments and abundances are from EasySpin's table, after Stone (IAEA INDC(NDS)-0658 and 0650).", "lab_check": "For nuclei other than transition-metal guests' own, the method passed its check against 73 measured couplings of 45 centres: HSE06's median error in a coupling's size was 7%, with 65 within 30%. DD-PBE0's was 7%, r²SCAN's 10% and PBEsol's 19%. HSE06's median error in 16 measured quadrupole couplings' sizes was 8%, and 58 of 71 centres had the point group of their source's model. Signs weren't checked, and many of the measured values were read from abstracts or from others' tables. Another 8 measured centres have no finished calculation.", "known_error": "In tests in HSE06 on a few centres, the largest coupling of the atom with the most spin changed by up to 7% in a cell twice as large (5 centres, in SiC, AlN, Si₃N₄ and HfO₂), by up to 3% with a higher cutoff and finer grids (9 centres), and by under 1% when relaxed further (10). In the first two of those tests, weaker couplings changed by up to 11% and 6%. All of those were at the Γ point. For five more centres in smaller cells of InGaZnO₄, In₂O₃ and ZnO, three of them at a mean-value point, the higher cutoff and finer grids changed none by over 4%. In narrower gaps the spin reaches further, and the errors are larger: for Se⁺ in Si, in PBEsol, 512 sites on a mesh changed the nearest Si's coupling by about 20%, and a weaker one by over a factor of two. Each PAW file was tested on a few small radicals or free ions, against all-electron X2C in PySCF in the same functional, with the coupling's operator by our own code. Each isotope below has VASP's error in a for the worst test with s-like spin, and for the worst with pure p or d spin, whose a comes from polarisation alone, where there was such a test. Those errors are percentages of the all-electron HSE06 value, and a positive one lies on the side away from zero. With p or d spin, much of r²SCAN's and PBEsol's difference from HSE06 in a is this error in the core's treatment, so b and the atoms' spins compare the functionals more fairly. The field gradients weren't tested in that way. Quadrupole couplings of B, Zn, Ga, Ge and In may be somewhat off. Searching 61 defects again, with three times the random moves, found a lower state at 7 of their 183 stable charges (4%).", "definitions": "Couplings are for H = S·A·I, with the state's whole spin S, and include the sign of the isotope's magnetic moment. The isotropic part a is the contact term. The axial part b is half of the dipolar principal value of largest size, so an axial tensor has a + 2b along its axis and a − b across it. At g = 2, 28.0 MHz splits a line by 1 mT. Vzz is the electric field gradient's principal value of largest size, and η is |Vxx − Vyy|/|Vzz|. In the methods other than HSE06, b and Vzz are from the principal values whose axes lie nearest to HSE06's. An atom's spin is the net spin, in electrons, of all the space that is nearer to it than to any other atom, so a vacancy's is shared among its neighbours. The parts by angular momentum are those within its PAW sphere, which misses much of a diffuse orbital and can take in some of a neighbour's. Places are in Å from the defect's middle. They and the axes are in the Cartesian frame of the primitive cell below. A small v is a vacancy.", "notes": ["In the search this charge was never the lowest, at any Fermi level in the gap, so it would be seen only out of equilibrium, as after light or irradiation."], "structure_in_HSE06": {"in_words": "One Ge lies between the sites, with 4 O at 1.70 to 1.92 Å. A 4-fold site of Ge is empty, 1.34 Å from the Ge. A 2-fold site of O is empty, 3.07 Å from the Ge. The two empty sites are 1.75 Å apart. A host's atom between the sites, with an empty site beside it, has sometimes just swung aside, with its bonds whole.", "atoms_as_element_x_y_z_spin": ["Ge -0.02 -0.99 1.08 0.00", "Ge 0.93 2.24 -1.72 0.62", "O -0.44 -1.79 -0.36 0.00", "O 1.64 -0.56 0.98 0.01", "O -0.88 0.41 1.60 0.01", "O -0.48 -2.30 2.41 0.00"]}, "spin_on_all_atoms_by_element": {"HSE06": {"Ge": 0.64, "O": 0.36}, "DD-PBE0": {"Ge": 0.65, "O": 0.35}, "r²SCAN": {"Ge": 0.62, "O": 0.38}, "PBEsol": {"Ge": 0.59, "O": 0.41}}, "isotopes": {"⁷³Ge": {"I": "9/2", "γ/2π_MHz/T": -1.49, "Q_barn": -0.19, "natural_abundance_percent": 7.73, "tests_on_radicals": {"with s-like spin": {"all_electron_a_in_HSE06_MHz": -209, "VASP's_error_percent": {"HSE06": -3, "r²SCAN": -4, "PBEsol": 0}}, "with pure p spin": {"all_electron_a_in_HSE06_MHz": -60.2, "VASP's_error_percent": {"HSE06": -12, "r²SCAN": -18, "PBEsol": 1}}, "VASP's_error_in_b_in_HSE06_percent": -1}}, "¹⁷O": {"I": "5/2", "γ/2π_MHz/T": -5.774, "Q_barn": -0.0256, "natural_abundance_percent": 0.038, "tests_on_radicals": {"with s-like spin": {"all_electron_a_in_HSE06_MHz": -275, "VASP's_error_percent": {"HSE06": 3, "r²SCAN": 15, "PBEsol": 6}}, "with pure p spin": {"all_electron_a_in_HSE06_MHz": -58.8, "VASP's_error_percent": {"HSE06": 5, "r²SCAN": 69, "PBEsol": 19}}, "VASP's_error_in_b_in_HSE06_percent": 2}}}, "about_the_shells": "No symmetry was imposed on the runs. The approximate point group has those of the crystal's operations that keep the nearby atoms within 0.07 Å (0.2 Å in a flexible network, if its bonds match), and the main spins and their couplings within 15%, in HSE06 or on a mesh if one was run. Spins and tensors are averaged over it, since the supercell and its k-point often have less symmetry than the defect. Where they split like nuclei by more than that, the group found is too low. A shell is the nuclei of one element that lie about as far from the defect's middle and whose principal values match within about 5% of the largest, by symmetry or by chance. Its values are their mean, and its place, neighbours and axis are those of one of them. Only the defect's own atoms, those with the most spin and the most strongly coupled are given, and none that lies nearly as close to the defect's image in the next cell. The values are for one frozen structure, whose spin can be gathered on fewer atoms than ESR finds. A real centre that hops or tunnels between like distortions shows their average, and one on another of the host's sites may differ.", "approximate_point_group": "C1", "shells": [{"nucleus": "⁷³Ge", "count": 1, "role": "the defect's own", "place_Å": "-0.02 -0.99 1.08", "from_the_nearest_atom_with_the_most_spin_Å": 4.39, "neighbours": "4 O at 1.70 to 1.92 Å", "spin_on_each_atom": {"HSE06": 0.001, "DD-PBE0": 0.001, "r²SCAN": 0.002, "PBEsol": 0.002}, "isotropic_a_MHz": {"HSE06": -0.05, "DD-PBE0": 0.02, "r²SCAN": -0.26, "PBEsol": -0.68}, "axial_b_MHz": {"HSE06": -0.04, "DD-PBE0": -0.04, "r²SCAN": -0.04, "PBEsol": -0.04}, "principal_values_in_HSE06_MHz": [-0.13, -0.01, -0.01], "quadrupole_coupling_eQVzz/h_MHz": {"HSE06": -65.0, "DD-PBE0": -67.1, "r²SCAN": -60.9, "PBEsol": -58.0}, "η_in_HSE06": 0.07}, {"nucleus": "⁷³Ge", "count": 1, "role": "the one with the most spin in HSE06", "place_Å": "0.93 2.24 -1.72", "neighbours": "3 O at 1.76 to 1.77 Å", "spin_on_each_atom": {"HSE06": 0.616, "DD-PBE0": 0.629, "r²SCAN": 0.597, "PBEsol": 0.558}, "spin_in_its_sphere_in_HSE06": {"s": 0.18, "p": 0.189, "d": 0.009}, "isotropic_a_MHz": {"HSE06": -626, "DD-PBE0": -640, "r²SCAN": -610, "PBEsol": -579}, "axial_b_MHz": {"HSE06": -22.2, "DD-PBE0": -23.0, "r²SCAN": -21.3, "PBEsol": -19.3}, "principal_values_in_HSE06_MHz": [-670, -604, -603], "axis_of_b_in_HSE06": "0.58 0.76 -0.29", "quadrupole_coupling_eQVzz/h_MHz": {"HSE06": -8.54, "DD-PBE0": -8.86, "r²SCAN": -8.44, "PBEsol": -8.28}, "η_in_HSE06": 0.61}, {"nucleus": "¹⁷O", "count": 1, "place_Å": "1.95 2.70 -0.36", "from_the_nearest_atom_with_the_most_spin_Å": 1.77, "neighbours": "2 Ge at 1.74 to 1.77 Å", "spin_on_each_atom": {"HSE06": 0.082, "DD-PBE0": 0.08, "r²SCAN": 0.083, "PBEsol": 0.087}, "spin_in_its_sphere_in_HSE06": {"s": 0.012, "p": 0.057}, "isotropic_a_MHz": {"HSE06": -106, "DD-PBE0": -106, "r²SCAN": -110, "PBEsol": -106}, "core's_part_of_a_in_HSE06_MHz": 7.75, "axial_b_MHz": {"HSE06": -12.3, "DD-PBE0": -12.1, "r²SCAN": -12.6, "PBEsol": -12.3}, "principal_values_in_HSE06_MHz": [-130, -93.8, -93.3], "axis_of_b_in_HSE06": "0.85 0.35 0.38", "quadrupole_coupling_eQVzz/h_MHz": {"HSE06": -7.98, "DD-PBE0": -8.0, "r²SCAN": -7.77, "PBEsol": -7.79}, "η_in_HSE06": 0.46}, {"nucleus": "¹⁷O", "count": 1, "place_Å": "-0.02 3.65 -2.22", "from_the_nearest_atom_with_the_most_spin_Å": 1.76, "neighbours": "2 Ge at 1.74 to 1.76 Å", "spin_on_each_atom": {"HSE06": 0.075, "DD-PBE0": 0.073, "r²SCAN": 0.076, "PBEsol": 0.081}, "spin_in_its_sphere_in_HSE06": {"s": 0.009, "p": 0.055}, "isotropic_a_MHz": {"HSE06": -80.3, "DD-PBE0": -81.8, "r²SCAN": -82.5, "PBEsol": -76.8}, "core's_part_of_a_in_HSE06_MHz": 8.03, "axial_b_MHz": {"HSE06": -12.1, "DD-PBE0": -11.9, "r²SCAN": -12.6, "PBEsol": -12.4}, "principal_values_in_HSE06_MHz": [-104, -68.5, -68.0], "axis_of_b_in_HSE06": "-0.03 1.00 -0.07", "quadrupole_coupling_eQVzz/h_MHz": {"HSE06": -7.73, "DD-PBE0": -7.76, "r²SCAN": -7.5, "PBEsol": -7.49}, "η_in_HSE06": 0.46}, {"nucleus": "¹⁷O", "count": 1, "place_Å": "1.98 1.93 -3.12", "from_the_nearest_atom_with_the_most_spin_Å": 1.77, "neighbours": "2 Ge at 1.74 to 1.77 Å", "spin_on_each_atom": {"HSE06": 0.124, "DD-PBE0": 0.12, "r²SCAN": 0.127, "PBEsol": 0.133}, "spin_in_its_sphere_in_HSE06": {"s": 0.004, "p": 0.107}, "isotropic_a_MHz": {"HSE06": -27.5, "DD-PBE0": -29.8, "r²SCAN": -32.0, "PBEsol": -22.3}, "core's_part_of_a_in_HSE06_MHz": 18.4, "axial_b_MHz": {"HSE06": -22.2, "DD-PBE0": -21.9, "r²SCAN": -22.9, "PBEsol": -22.3}, "principal_values_in_HSE06_MHz": [-71.8, -5.72, -4.85], "axis_of_b_in_HSE06": "0.65 0.41 -0.65", "quadrupole_coupling_eQVzz/h_MHz": {"HSE06": -6.79, "DD-PBE0": -6.85, "r²SCAN": -6.51, "PBEsol": -6.49}, "η_in_HSE06": 0.87}, {"nucleus": "⁷³Ge", "count": 1, "place_Å": "2.53 4.26 0.13", "from_the_nearest_atom_with_the_most_spin_Å": 3.18, "neighbours": "4 O at 1.74 to 1.75 Å", "spin_on_each_atom": {"HSE06": 0.013, "DD-PBE0": 0.012, "r²SCAN": 0.014, "PBEsol": 0.015}, "spin_in_its_sphere_in_HSE06": {"s": 0.007, "p": 0.008, "d": 0.001}, "isotropic_a_MHz": {"HSE06": -24.6, "DD-PBE0": -22.8, "r²SCAN": -27.9, "PBEsol": -31.1}, "axial_b_MHz": {"HSE06": -1.13, "DD-PBE0": -1.13, "r²SCAN": -1.14, "PBEsol": -1.11}, "principal_values_in_HSE06_MHz": [-26.9, -23.5, -23.4], "axis_of_b_in_HSE06": "0.14 0.95 0.28", "quadrupole_coupling_eQVzz/h_MHz": {"HSE06": 8.69, "DD-PBE0": 9.13, "r²SCAN": 7.89, "PBEsol": 7.17}, "η_in_HSE06": 0.7}, {"nucleus": "¹⁷O", "count": 1, "place_Å": "4.18 4.06 0.66", "from_the_nearest_atom_with_the_most_spin_Å": 4.43, "neighbours": "2 Ge at 1.74 Å", "spin_on_each_atom": {"HSE06": 0.006, "DD-PBE0": 0.006, "r²SCAN": 0.007, "PBEsol": 0.009}, "spin_in_its_sphere_in_HSE06": {"s": 0.001, "p": 0.004}, "isotropic_a_MHz": {"HSE06": -7.84, "DD-PBE0": -7.15, "r²SCAN": -9.53, "PBEsol": -11.0}, "core's_part_of_a_in_HSE06_MHz": 0.62, "axial_b_MHz": {"HSE06": -1.02, "DD-PBE0": -0.94, "r²SCAN": -1.16, "PBEsol": -1.29}, "principal_values_in_HSE06_MHz": [-9.88, -6.86, -6.78], "axis_of_b_in_HSE06": "0.90 0.40 0.16", "quadrupole_coupling_eQVzz/h_MHz": {"HSE06": -7.7, "DD-PBE0": -7.73, "r²SCAN": -7.45, "PBEsol": -7.48}, "η_in_HSE06": 0.55}, {"nucleus": "¹⁷O", "count": 1, "place_Å": "-0.74 0.58 -4.08", "from_the_nearest_atom_with_the_most_spin_Å": 3.33, "neighbours": "2 Ge at 1.74 to 1.75 Å", "spin_on_each_atom": {"HSE06": 0.013, "DD-PBE0": 0.013, "r²SCAN": 0.013, "PBEsol": 0.013}, "spin_in_its_sphere_in_HSE06": {"s": 0.001, "p": 0.003}, "isotropic_a_MHz": {"HSE06": -7.01, "DD-PBE0": -6.87, "r²SCAN": -8.29, "PBEsol": -7.85}, "core's_part_of_a_in_HSE06_MHz": 0.41, "axial_b_MHz": {"HSE06": -0.87, "DD-PBE0": -0.87, "r²SCAN": -0.96, "PBEsol": -0.8}, "principal_values_in_HSE06_MHz": [-8.76, -6.16, -6.12], "axis_of_b_in_HSE06": "0.44 0.25 0.86", "quadrupole_coupling_eQVzz/h_MHz": {"HSE06": -7.51, "DD-PBE0": -7.54, "r²SCAN": -7.25, "PBEsol": -7.27}, "η_in_HSE06": 0.62}], "agreement_between_methods": {"about": "Each is against HSE06. The overlap is 1 − Σ|s − s′|/Σ(|s| + |s′|) over all atoms, and is 1 where their spins are the same. The counts and the mean are over the shells above that have a principal value of 5 MHz or more in HSE06, and the mean is of the changes' sizes, in the principal value whose axis lies nearest to that of HSE06's largest.", "DD-PBE0": {"overlap_of_the_atoms'_spins": 0.99, "shells_with_the_same_sign_of_a": "7 of 7", "same_strongest_shell": true, "mean_change_in_the_largest_principal_value_percent": 3}, "r²SCAN": {"overlap_of_the_atoms'_spins": 0.98, "shells_with_the_same_sign_of_a": "7 of 7", "same_strongest_shell": true, "mean_change_in_the_largest_principal_value_percent": 10}, "PBEsol": {"overlap_of_the_atoms'_spins": 0.94, "shells_with_the_same_sign_of_a": "7 of 7", "same_strongest_shell": true, "mean_change_in_the_largest_principal_value_percent": 13}}, "host_crystal": {"space_group": "P3_121", "primitive_cell_Å": ["4.9873 0.0000 0.0000", "-2.4936 4.3191 0.0000", "0.0000 0.0000 5.6746"], "supercell_matrix": [[0, 1, -2], [2, -1, 0], [-3, -2, 0]], "nearest_image_Å": 12.4}, "run_times": ["a rough start in PBEsol or PBEsol+U, an HSE06 relaxation, and the couplings in HSE06 and then in the three other methods, in VASP (125 atoms): 4,931 s on 16 vCPUs (AMD EPYC)."]}